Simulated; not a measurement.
{"formula": "C6H16Br4CuN2", "space_group": "P-1", "property": "Bader charges", "method": {"name": "r²SCAN+rVV10, with Bader's analysis of the density", "program": "our DFT code", "known_error": "In our tests on over 100 crystals, our DFT code's and VASP's mean charges of an element differed by 0.01 e in the median, and by about 0.3 e at most, in perchlorates, where our DFT code's match a calculation with all the electrons."}, "notes": ["Sites are numbered by element in the order of the structure's list, and are given only where an element's atoms differ by 0.05 e or more.", "A Bader charge is not an oxidation state: in a salt it's usually smaller, and in an alloy it also counts how the atoms share the space.", "Our own script averages the atoms' charges, and gives any maximum of the density on a bond between two like atoms of a non-metal or metalloid to those atoms.", "The remaining notes are on the crystal's structure and ground state.", "r²SCAN binds monovalent Cu in halides too weakly against divalent Cu and the metal, by 0.3 to 0.5 eV for each Cu atom in our tests against measurement. So it makes the real CuCl, CuBr and CuI unstable, and halides with less Cu too stable.", "Without a U, the gap in r²SCAN+rVV10 of a compound with moments on an open d shell can be several times too narrow.", "r²SCAN+rVV10 can choose the wrong magnetic order, or give one to a crystal that really has none."], "caution": "The crystal's structure or ground state is in some doubt; see the notes after the results.", "structure": {"cell": {"a": 7.012, "b": 7.049, "c": 13.511, "alpha": 92.74, "beta": 98.13, "gamma": 90.11}, "sites": [["N", "2i", 0.0142, 0.4246, 0.0973], ["N", "2i", 0.4414, 0.0256, 0.5971], ["H", "2i", 0.0641, 0.3192, 0.1451], ["H", "2i", 0.0562, 0.4753, 0.8622], ["H", "2i", 0.048, 0.7752, 0.0219], ["H", "2i", 0.156, 0.2971, 0.5968], ["H", "2i", 0.1956, 0.3927, 0.4831], ["H", "2i", 0.2187, 0.0353, 0.4775], ["H", "2i", 0.2608, 0.3952, 0.0276], ["H", "2i", 0.2773, 0.5736, 0.1266], ["H", "2i", 0.261, 0.8576, 0.8991], ["H", "2i", 0.3686, 0.6309, 0.9056], ["H", "2i", 0.3442, -0.0056, 0.6453], ["H", "2i", 0.3809, 0.4038, 0.588], ["H", "2i", 0.4039, 0.7956, 0.0109], ["H", "2i", 0.3991, 0.2207, 0.3694], ["H", "2i", 0.4037, 0.7508, 0.5322], ["H", "2i", 0.4521, 0.8864, 0.3635], ["Cu", "2i", 0.0298, 0.9229, 0.2491], ["C", "2i", 0.1264, 0.6618, 0.9873], ["C", "2i", 0.1847, 0.5109, 0.0615], ["C", "2i", 0.2634, 0.3171, 0.5472], ["C", "2i", 0.3005, 0.741, 0.9479], ["C", "2i", 0.3379, 0.1288, 0.5107], ["C", "2i", 0.4754, 0.1575, 0.4356], ["Br", "2i", 0.095, 0.7982, 0.6785], ["Br", "2i", 0.2075, 0.6623, 0.322], ["Br", "2i", 0.263, 0.2379, 0.8175], ["Br", "2i", 0.2767, 0.064, 0.1721]], "relaxed_in": "r²SCAN+rVV10", "starting_structure": "a measured one from the Crystallography Open Database"}, "values": {"mean_charges_e": {"N": -1.1, "H": 0.17, "Cu": 0.77, "C": 0.17, "Br": -0.58}, "charges_of_unlike_sites_e": {"H1": 0.48, "H2": 0.47, "H3": 0.07, "H4": 0.06, "H5": 0.06, "H6": 0.07, "H7": 0.08, "H8": 0.11, "H9": 0.06, "H10": 0.03, "H11": 0.48, "H12": 0.03, "H13": 0.06, "H14": 0.11, "H15": 0.08, "H16": 0.47, "C1": 0.29, "C2": 0.26, "C3": -0.04, "C4": -0.04, "C5": 0.29, "C6": 0.26}, "mean_basin_volumes_Å3": {"N": 10.0, "H": 5.5, "Cu": 13.7, "C": 8.3, "Br": 38.3}}, "ground_state": {"method": "r²SCAN+rVV10", "program": "our DFT code", "energy_above_hull_meV_per_atom": 77, "magnetic_order": "antiferromagnetic", "kind_of_order_is_decided_in_this_method": false}, "notes_on_the_results": {"notes": ["The remaining notes are on the crystal's structure and ground state.", "The magnetic order is undecided, since the lowest states are too close to rank with confidence."]}, "run_times": {"this_property": ["Our DFT code, r²SCAN+rVV10 single point with Bader charges (58 atoms, 64 k-points, spin-polarised): 2.2 min on 16 vCPUs (Intel Xeon)."]}}